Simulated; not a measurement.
{"formula": "Ca3Cr2Si3O12", "space_group": "Ia-3d", "property": "relaxed structure and ground state", "method": {"name": "r²SCAN0", "program": "dft", "in_general": "The crystal is relaxed with density functional theory in a plane-wave PAW code, using r²SCAN0, a hybrid of r²SCAN with a quarter of exact exchange, with spin. DFT starts from a learned potential's guess (PET-MAD or PET-OMat) where that lies near the starting structure, and from the starting structure too where the guess goes far. A few collinear magnetic orders are tried wherever a moment survives, and the relaxation keeps the starting symmetry unless such an order lowers it. All this is at 0 K, for perfectly ordered crystals, without zero-point energy, spin–orbit coupling, a Hubbard U or long-range dispersion forces. Here r²SCAN relaxes each crystal first and searches its magnetic orders. r²SCAN0 then relaxes it again on a coarser k-mesh, and its energy is corrected to the usual mesh by the change that r²SCAN shows between the two. In HSE06, where we tested it, that leaves an error of about 2 meV per atom in an insulator, and up to 20 in a metal. Where both functionals give a crystal no moments and a gap of over 0.15 eV, and r²SCAN shows that the coarser mesh displaces its structure, that is corrected in the same way."}, "values": {"volume_Å3_per_atom": 10.65, "density_g_per_cm3": 3.9, "formation_energy_eV_per_atom": -3.188, "band_gap_eV": 6.99, "least_direct_gap_eV": 7.0, "magnetic_order": "antiferromagnetic", "net_spin_moment_μB_per_formula_unit": 0.0, "largest_atomic_spin_moment_μB": 2.48}, "structure": {"cell": {"a": 11.945}, "sites": [["Ca", "24c", 0.125, 0, 0.25], ["Cr", "16a", 0, 0, 0], ["Si", "24d", 0.375, 0, 0.25], ["O", "96h", 0.0393, 0.0474, 0.6544]], "relaxed_in": "r²SCAN0", "starting_structure": "a measured one from the Crystallography Open Database", "before_relaxation": {"space_group": "Ia-3d", "cell": {"a": 11.997}, "sites": [["Ca", "24c", 0.125, 0, 0.25], ["Cr", "16a", 0, 0, 0], ["Si", "24d", 0.375, 0, 0.25], ["O", "96h", 0.0392, 0.0477, 0.6543]]}}, "measured": ["Measured at an unlisted temperature: a = 11.997 Å (Andrut and Wildner, Physics and Chemistry of Minerals, 2002; COD 9007149). The relaxed volume is 1.3% smaller. In the measured cell, the relaxed fractional coordinates put every atom within 0.01 Å of its measured place."], "notes_on_the_results": {"notes": ["Relaxed Ca₃Cr₂Si₃O₁₂: space group Ia-3d, 80 atoms in the primitive cell, 10.65 Å³ per atom, 3.90 g/cm³", "Neighbours: Ca has 8 O (4 at 2.34 and 4 at 2.49 Å). Cr has 6 O at 1.99 Å [CrO₆ octahedron]. Si has 4 O at 1.63 Å [SiO₄ tetrahedron, angles 102 to 113°]. O has 1 Si at 1.63 Å, 1 Cr at 1.99 Å (Si–O–Cr 134°) and 2 Ca at 2.34 and 2.49 Å. The shortest Ca–Si distance is 2.99 Å, Ca–Cr 3.34 Å, Cr–Si 3.34 Å, Ca–Ca 3.66 Å and Si–Si 3.66 Å.", "Formation energy: −3.188 eV per atom, from fcc Ca (space group Fm-3m), antiferromagnetic bcc Cr (space group Im-3m), Si (space group Fd-3m) and O₂ molecules.", "Magnetism: undecided, since r²SCAN0 can't rank its best parallel and opposed orders. The results here are for the one that is antiferromagnetic, with no net moment. Spins are opposed in all of the Cr–Cr pairs at 5.17 Å and in none at 5.97 Å. The spins form alternating (100) layers, 3.0 Å apart. The moments within atomic spheres, whose radii are about 0.4 of each atom's shortest bond and so grow with it, are Cr ±2.48 μB. r²SCAN searched the magnetic orders from 15 collinear starts, and its best with opposed spins was then relaxed in r²SCAN0, as were parallel spins. In r²SCAN0 it lies 0.8 meV per Cr below them, which is too little to rank them. The order that can't be ranked against this one has a net moment. In r²SCAN itself, the best order with opposed spins lies 1.7 meV per Cr below parallel spins.", "r²SCAN had relaxed the crystal to 10.81 Å³ per atom.", "Band gap (r²SCAN0): 6.99 eV, indirect, from H to a point near k = (0.62, 0, 0). At their nearest, the two edges' k-points lie 0.20 Å⁻¹ apart. The least direct gap is 7.00 eV, at H. On this structure r²SCAN's gap is 3.41 eV, and direct. Here k is in the reciprocal axes of the conventional cell."]}, "run_times": {"this_calculation": ["The learned potential PET-OMat, first guess at the structure, which DFT may not use (80 atoms): 15 s on 4 vCPUs (Intel Xeon).", "r²SCAN single point, 22 runs (80 atoms, spin-polarised): from 9 s (2×2×2 k-mesh, light settings) to 76 s (4×4×4 k-mesh) on 16 vCPUs (AMD EPYC), summing to 8.7 min.", "r²SCAN single point (80 atoms, 2×2×2 k-mesh, light settings): 14 s on 4 vCPUs (AMD EPYC).", "r²SCAN relaxation (80 atoms, 3×3×3 k-mesh, spin-polarised, 5 steps): 29 s on 16 vCPUs (AMD EPYC).", "r²SCAN0 single point, 2 runs (80 atoms, 2×2×2 k-mesh, spin-polarised): 49 to 76 s each on 32 vCPUs.", "PBEsol+U single point, 2 runs (80 atoms, 2×2×2 k-mesh, spin-polarised): 50 to 51 s each on 4 vCPUs (AMD EPYC).", "r²SCAN0 single point, 2 runs (80 atoms, 2×2×2 k-mesh, spin-polarised): 6.1 to 11 min each on 32 vCPUs.", "r²SCAN0 relaxation, 2 runs (80 atoms, 2×2×2 k-mesh, spin-polarised, 5 steps): 3.9 to 5.6 min each on 32 vCPUs (Intel Xeon).", "r²SCAN single point with band energies, 2 runs (80 atoms, 4×4×4 k-mesh, spin-polarised): 45 s (bands at 8 k-points) and 46 s (bands at 12 k-points) on 16 vCPUs (AMD EPYC).", "r²SCAN0 single point with band energies (80 atoms, 2×2×2 k-mesh, bands at 1 k-point, spin-polarised): 2.6 min on 32 vCPUs (Intel Xeon).", "Together these used 20 vCPU-hours."]}}